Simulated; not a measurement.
{"formula": "CrWF6", "space_group": "R-3", "property": "lattice thermal conductivity", "of": {"temperature_K": 600}, "method": {"name": "the phonons' Boltzmann equation with three-phonon, four-phonon and isotope scattering but none by spins, and wave-like tunnelling between branches, on forces from r²SCAN+U", "program": "The DFT code, phono3py 4.13 and FourPhonon 1.3, with our own scripts for the force constants", "known_error": "In our test of r²SCAN near 300 K on 7 crystals with such strongly damped phonons, it was typically a factor of 1.4 from the measured value, and mostly too low. None of those was a metal or a magnet, or held hydrogen."}, "notes": ["Cr and W are ordered here on sites with like surroundings, over which a real sample may mix them at random. The conductivity is the ordered model's. Scattering by disorder is left out, so the disordered alloy's may be several times lower, above all where it mixes unlike masses.", "The conductivity is a mean over directions, for the perfect lattice as it is at 0 K, whether or not that survives to this temperature.", "The force constants were fitted to the forces in 170 randomly displaced supercells, with Born charges found by perturbation theory with PBEsol+U, on the crystal as relaxed in that, with a U of 2.8 eV on Cr and 6.2 eV on W.", "The forces are those of the ferrimagnetic state that was calculated, at 0 K. Heat that the spins carry is left out, and so is their scattering of phonons. That scattering would lower the lattice's part, above all where the spins are disordered. In our test at 300 K, MnF₂, MnO and MnTe, and NiO and Fe₂O₃ with a U, came out at 0.7 to 1.4 times their measured conductivities, but Cr₂O₃ at 3.4 times.", "The strongest bonds set the cubic forces' share, which says little of a loosely held atom.", "The carriers' medians are weighted by the heat that each mode carries, and that of the free path needn't be the product of the other two. These medians follow whichever modes still carry the heat, so more scattering can raise them.", "Branches are counted from the lowest at each wavevector.", "The phonons' mesh has 1,089 wavevectors, and a listed mode's share of the heat is that of all its equivalent wavevectors together. The modes nearest Γ also stand for the longer waves that the mesh misses, so their shares, and those of the lowest frequencies, depend on the mesh. The four-phonon rates are sampled at random, so the lifetime and share of a mode that is scattered mostly that way can be far off.", "Tunnelling between branches is in the conductivity, and is left out of the shares of the heat and of the medians.", "The heat capacity and the diffusivity too are the vibrations' alone.", "Wavevectors q are in the reciprocal axes of the conventional cell.", "The values leave out spin–orbit coupling.", "The remaining notes are on the crystal's structure and ground state.", "The gap in r²SCAN+U may be too narrow, but a U on Mo or W can also open a gap in a crystal that is really a metal.", "The magnetic orders were compared without spin–orbit coupling, which is strong on W, and can change which is lowest.", "r²SCAN+U can choose the wrong magnetic order, or give one to a crystal that really has none."], "caution": "Some of these results are doubtful; see the notes after them.", "structure": {"cell": {"a": 5.065, "c": 13.957}, "sites": [["Cr", "3a", 0, 0, 0], ["W", "3b", 0, 0, 0.5], ["F", "18f", 0.0159, 0.3715, 0.7463]], "relaxed_in": "r²SCAN+U (U = 1 eV on Cr and 3 eV on W)", "starting_structure": "a calculated one from the Alexandria database"}, "values": {"conductivity_W_per_m_K": 4.3, "conductivity_by_axis_W_per_m_K": {"a": 3.8, "b": 3.8, "c": 5.2}, "isotopically_pure_conductivity_W_per_m_K": 4.3, "conductivity_in_100_nm_grains_W_per_m_K": 3.5, "conductivity_by_axis_within_one_100_nm_grain_W_per_m_K": {"a": 3.2, "b": 3.2, "c": 4.2}, "frequency_below_which_heat_is_carried_in_100_nm_grains_cm-1": {"50%": 60, "90%": 162}, "percent_of_heat_by_the_lowest_three_branches_in_100_nm_grains": 86, "lattice_thermal_diffusivity_mm2_per_s": 1.4, "isochoric_heat_capacity_MJ_per_m3_K": 3.03, "heat_carriers": {"median_free_path_nm": 15, "median_speed_km_per_s": 3.3, "median_lifetime_ps": 4.3, "percent_of_heat_capacity_that_carries_half_the_heat": 1.6}, "frequency_below_which_heat_is_carried_cm-1": {"50%": 53, "90%": 141}, "percent_of_heat_by_frequency_cm-1": {"0 to 25": 17, "25 to 50": 30, "50 to 75": 26, "75 to 100": 14, "100 to 125": 3, "125 to 150": 2, "150 to 175": 3, "175 to 200": 1, "200 to 225": 1, "over 225": 5}, "percent_of_heat_by_branch": {"1": 36, "2": 35, "3": 17, "4": 1, "5": 1, "6": 1, "7 to 24": 8}, "modes_that_carry_the_most_heat": [{"branch": 2, "at": "q = (1/11, 0, 0)", "equivalent_wavevectors": 6, "frequency_cm-1": 18, "speed_km_per_s": 4.1, "lifetime_ps": 28, "percent_of_heat": 4.5}, {"branch": 1, "at": "q = (1/11, 0, 0)", "equivalent_wavevectors": 6, "frequency_cm-1": 13, "speed_km_per_s": 3.6, "lifetime_ps": 35, "percent_of_heat": 4.3}, {"branch": 2, "at": "q = (0, 1/11, 1/3)", "equivalent_wavevectors": 6, "frequency_cm-1": 21, "speed_km_per_s": 3.6, "lifetime_ps": 24, "percent_of_heat": 2.9}, {"branch": 3, "at": "q = (1/11, 0, 0)", "equivalent_wavevectors": 6, "frequency_cm-1": 27, "speed_km_per_s": 4.6, "lifetime_ps": 13, "percent_of_heat": 2.7}, {"branch": 1, "at": "q = (0, 1/11, 1/3)", "equivalent_wavevectors": 6, "frequency_cm-1": 17, "speed_km_per_s": 2.5, "lifetime_ps": 26, "percent_of_heat": 1.5}, {"branch": 2, "at": "q = (1/11, 0, 1/3)", "equivalent_wavevectors": 6, "frequency_cm-1": 35, "speed_km_per_s": 4.2, "lifetime_ps": 7.1, "percent_of_heat": 1.2}, {"branch": 3, "at": "q = (1/11, 0, 1/3)", "equivalent_wavevectors": 6, "frequency_cm-1": 42, "speed_km_per_s": 4.5, "lifetime_ps": 6.3, "percent_of_heat": 1.2}, {"branch": 2, "at": "q = (2/11, −1/11, 1/3)", "equivalent_wavevectors": 6, "frequency_cm-1": 37, "speed_km_per_s": 4.3, "lifetime_ps": 8.7, "percent_of_heat": 1.2}], "heat_capacity_weighted_anharmonic_linewidth_percent_of_frequency": 5.1, "cubic_forces_at_classical_thermal_displacements_percent_of_harmonic": 26, "four_phonon_percent_of_heat_carrying_phonons_scattering": 18, "tunnelling_percent_of_conductivity": 10}, "ground_state": {"method": "r²SCAN+U", "program": "dft", "energy_above_hull_meV_per_atom": 0, "magnetic_order": "ferrimagnetic", "kind_of_order_is_decided_in_this_method": false}, "notes_on_the_results": {"notes": ["The conductivity would be 21% higher without four-phonon scattering, and 1% lower in the relaxation-time approximation.", "Our own correction for the longest sound waves, which phono3py's mesh samples poorly, gives 9% of the conductivity.", "The grains' walls are taken to scatter every phonon. The conductivity in grains includes 0.41 W/(m K) of tunnelling, which was calculated again with the walls' scattering added to the modes' widths. The values by axis within one grain include tunnelling.", "Tunnelling isn't calculated again for the mean values without four-phonon scattering and with one isotope of each element, but is held at 0.41 W/(m K).", "By the fitted force constants, the lowest optical mode at Γ is 138 cm⁻¹, with 100% of its kinetic energy on F; and the lowest mode of the waves that double the cell, at q = (0, 1/2, 1), is 69 cm⁻¹, with 63% of its kinetic energy on W, 24% on F and 14% on Cr. A mode can be low because its atoms are heavy, so these shares needn't show which atom is held most loosely.", "At 600 K its phonons are strongly damped. Heat then also shifts their frequencies, which is left out, and can change the value by a third or more.", "A separate calculation of its harmonic spectrum, by frozen waves, found no imaginary mode at its own wavevectors.", "The remaining notes are on the crystal's structure and ground state.", "The magnetic order is undecided, since the lowest states are too close to rank with confidence."]}, "run_times": {"this_property": ["Drawing of randomly displaced supercells: 2 s on 4 vCPUs (AMD EPYC).", "r²SCAN+U single point, 114 runs (spin-polarised): from 8 s (32 atoms, 12 k-points) to 26 s (40 atoms, 16 k-points) on 16 vCPUs, summing to 26 min.", "r²SCAN+U single point, 60 runs (spin-polarised): from 14 s (24 atoms, 12 k-points) to 34 s (40 atoms, 6 k-points) on 4 vCPUs (AMD EPYC), summing to 24 min.", "PBEsol+U single point, 2 runs (8 atoms, spin-polarised): 6 s (98 k-points) and 12 s (432 k-points) on 4 vCPUs (AMD EPYC).", "PBEsol+U relaxation (8 atoms, 98 k-points, spin-polarised, 6 steps): 11 s on 4 vCPUs (AMD EPYC).", "PBEsol+U single point with band energies, 2 runs (8 atoms, 432 k-points, spin-polarised): 13 s (bands at 28 k-points) and 17 s (bands at 92 k-points) on 4 vCPUs (AMD EPYC).", "PBEsol+U DFPT permittivity and Born charges with their ground state (8 atoms, 98 k-points, further k-points of its own for the field's response, spin-polarised): 13 s on 16 vCPUs (AMD EPYC).", "phono3py and FourPhonon, phonon Boltzmann transport with three-phonon scattering and randomly sampled four-phonon processes, after a fit of force constants to given forces (8 atoms, 1,089 three-phonon q-points): 4.2 min on 16 vCPUs (AMD EPYC).", "Together these used 9.8 vCPU-hours."]}}